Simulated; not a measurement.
{"formula": "Ca2WO5", "space_group": "C2", "property": "lattice thermal conductivity", "of": {"temperature_K": 300}, "method": {"name": "the phonons' Boltzmann equation with three-phonon, four-phonon and isotope scattering, and wave-like tunnelling between branches, on forces from r²SCAN", "program": "The DFT code, phono3py 4.13 and FourPhonon 1.3, with our own scripts for the force constants", "known_error": "In our test of r²SCAN near 300 K on 44 crystals that are bonded in three dimensions, it lay typically 13% above single crystals' measured values and 50% above polycrystals', and one in ten was off by a factor of 2."}, "notes": ["The crystal is taken as perfectly ordered, and any mixing of its elements on one kind of site, as in a solid solution, would usually lower the conductivity, and greatly if their masses differ widely.", "The conductivity is a mean over directions, for the perfect lattice as it is at 0 K, whether or not that survives to this temperature.", "The force constants were fitted to the forces in 178 randomly displaced supercells, with Born charges found by perturbation theory with r²SCAN.", "The strongest bonds set the cubic forces' share, which says little of a loosely held atom.", "The carriers' medians are weighted by the heat that each mode carries, and that of the free path needn't be the product of the other two. These medians follow whichever modes still carry the heat, so more scattering can raise them.", "Branches are counted from the lowest at each wavevector.", "The phonons' mesh has 1,350 wavevectors, and a listed mode's share of the heat is that of all its equivalent wavevectors together. The modes nearest Γ also stand for the longer waves that the mesh misses, so their shares, and those of the lowest frequencies, depend on the mesh.", "Tunnelling between branches is in the conductivity, and is left out of the shares of the heat and of the medians.", "An element's sites are numbered in the order in which the structure lists them.", "Wavevectors q are in the reciprocal axes of the conventional cell.", "The values leave out spin–orbit coupling.", "The remaining notes are on the crystal's structure and ground state.", "In a wide-gap oxide of Ti, V, Nb, Ta, Mo or W, the gap in r²SCAN is typically 0 to 15% below the measured edge of absorption, by our tests."], "caution": "The crystal's structure or ground state is in some doubt; see the notes after the results.", "values": {"conductivity_W_per_m_K": 5.0, "conductivity_by_axis_W_per_m_K": {"a": 5.8, "b": 4.2, "c": 6.0}, "principal_conductivities_W_per_m_K": [4.2, 4.4, 6.3], "isotopically_pure_conductivity_W_per_m_K": 5.0, "conductivity_in_100_nm_grains_W_per_m_K": 3.4, "conductivity_by_axis_within_one_100_nm_grain_W_per_m_K": {"a": 3.8, "b": 3.1, "c": 4.1}, "frequency_below_which_heat_is_carried_in_100_nm_grains_cm-1": {"50%": 70, "90%": 334}, "percent_of_heat_by_the_lowest_three_branches_in_100_nm_grains": 71, "lattice_thermal_diffusivity_mm2_per_s": 2.3, "isochoric_heat_capacity_MJ_per_m3_K": 2.11, "heat_carriers": {"median_free_path_nm": 30, "median_speed_km_per_s": 2.6, "median_lifetime_ps": 10, "percent_of_heat_capacity_that_carries_half_the_heat": 1.1}, "frequency_below_which_heat_is_carried_cm-1": {"50%": 54, "90%": 234}, "percent_of_heat_by_frequency_cm-1": {"0 to 50": 47, "50 to 100": 32, "100 to 150": 5, "150 to 200": 4, "200 to 250": 3, "250 to 300": 2, "300 to 350": 1, "350 to 400": 1, "400 to 450": 1, "over 450": 4}, "percent_of_heat_by_branch": {"1": 25, "2": 32, "3": 23, "4": 4, "5": 2, "6": 1, "7 to 24": 12}, "modes_that_carry_the_most_heat": [{"branch": 1, "at": "q = (1/5, 0, −1/9)", "equivalent_wavevectors": 2, "frequency_cm-1": 19, "speed_km_per_s": 2.8, "lifetime_ps": 130, "percent_of_heat": 2.2}, {"branch": 3, "at": "q = (1/5, 1/15, −1/9)", "equivalent_wavevectors": 4, "frequency_cm-1": 45, "speed_km_per_s": 5.2, "lifetime_ps": 23, "percent_of_heat": 2.1}, {"branch": 3, "at": "q = (0, 1/15, 1/9)", "equivalent_wavevectors": 4, "frequency_cm-1": 47, "speed_km_per_s": 5.4, "lifetime_ps": 20, "percent_of_heat": 2.0}, {"branch": 1, "at": "q = (1/5, 0, 0)", "equivalent_wavevectors": 2, "frequency_cm-1": 19, "speed_km_per_s": 3.0, "lifetime_ps": 99, "percent_of_heat": 2.0}, {"branch": 3, "at": "q = (0, 0, 1/9)", "equivalent_wavevectors": 2, "frequency_cm-1": 43, "speed_km_per_s": 6.0, "lifetime_ps": 25, "percent_of_heat": 1.9}, {"branch": 2, "at": "q = (0, 1/15, 0)", "equivalent_wavevectors": 2, "frequency_cm-1": 15, "speed_km_per_s": 2.7, "lifetime_ps": 160, "percent_of_heat": 1.9}, {"branch": 3, "at": "q = (1/5, 0, −1/9)", "equivalent_wavevectors": 2, "frequency_cm-1": 39, "speed_km_per_s": 5.8, "lifetime_ps": 26, "percent_of_heat": 1.9}, {"branch": 2, "at": "q = (1/5, 1/15, 0)", "equivalent_wavevectors": 4, "frequency_cm-1": 28, "speed_km_per_s": 2.9, "lifetime_ps": 63, "percent_of_heat": 1.8}], "heat_capacity_weighted_anharmonic_linewidth_percent_of_frequency": 2.3, "cubic_forces_at_classical_thermal_displacements_percent_of_harmonic": 15, "four_phonon_percent_of_heat_carrying_phonons_scattering": 10, "tunnelling_percent_of_conductivity": 5}, "structure": {"cell": {"a": 10.57, "b": 4.236, "c": 6.498, "beta": 124.25}, "sites": [["Ca", "4c", 0.1922, 0, 0.7394], ["W", "2a", 0, 0.0603, 0], ["O", "2a", 0, 0.4826, 0], ["O", "4c", 0.0452, 0.9809, 0.3191], ["O", "4c", 0.2107, -0.0008, 0.125]], "relaxed_in": "r²SCAN", "starting_structure": "a calculated one from the Alexandria database"}, "ground_state": {"method": "r²SCAN", "program": "dft", "energy_above_hull_meV_per_atom": 71, "magnetic_order": "none"}, "notes_on_the_results": {"notes": ["The direction of the lowest principal value lies along b.", "The conductivity would be 12% higher without four-phonon scattering, and 1% lower in the relaxation-time approximation.", "Our own correction for the longest sound waves, which phono3py's mesh samples poorly, gives 12% of the conductivity.", "The grains' walls are taken to scatter every phonon. The conductivity in grains includes 0.25 W/(m K) of tunnelling, which was calculated again with the walls' scattering added to the modes' widths. The values by axis within one grain include tunnelling.", "Tunnelling isn't calculated again for the mean values without four-phonon scattering and with one isotope of each element, but is held at 0.24 W/(m K).", "By the fitted force constants, the lowest optical mode at Γ is 157 cm⁻¹, moving the atoms mostly along b, with 52% of its kinetic energy on Ca, 32% on O (18% on O2 and 13% on O3) and 16% on W; and the lowest mode of the waves that double the cell, at q = (0, 0, 1/2), is 34 cm⁻¹, moving the atoms mostly along b, with 55% of its kinetic energy on W, 23% on Ca and 22% on O. Under 40 cm⁻¹ the fit can be off by tens of cm⁻¹, and can hide a weak instability. A mode can be low because its atoms are heavy, so these shares needn't show which atom is held most loosely.", "A separate calculation of its harmonic spectrum, by frozen waves, found no imaginary mode at its own wavevectors.", "The remaining notes are on the crystal's structure and ground state.", "Another structure of this formula, one from the Materials Project in space group P2_1/c, lies 29 meV per atom below the crystal."]}, "run_times": {"this_property": ["Drawing of randomly displaced supercells: 2 s on 4 vCPUs (Intel Xeon).", "r²SCAN single point, 178 runs: from 7 s (24 atoms, 6 k-points) to 24 s (40 atoms, 9 k-points) on 4 vCPUs (AMD EPYC), summing to 44 min.", "r²SCAN single point, 4 runs (40 atoms, 12 k-points): 7 to 11 s each on 16 vCPUs (AMD EPYC), summing to 35 s.", "r²SCAN DFPT permittivity and Born charges with their ground state (8 atoms, 72 k-points, further k-points of its own for the field's response): 10 s on 16 vCPUs (AMD EPYC).", "phono3py and FourPhonon, phonon Boltzmann transport with three-phonon scattering and randomly sampled four-phonon processes, after a fit of force constants to given forces (8 atoms, 1,350 three-phonon q-points): 5.2 min on 16 vCPUs (AMD EPYC).", "Together these used 4.5 vCPU-hours."]}}